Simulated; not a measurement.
{"formula": "Cu2ZnSiSe2S2", "space_group": "Fmm2", "property": "second-order optical susceptibility", "method": {"name": "r²SCAN perturbation theory to third order, for the electrons at low frequency with the ions held", "program": "The DFT code, with our own scripts for the figures over directions", "known_error": "In our tests on CdTe, ZnGeP₂, GaAs and ZnO, whose gaps in r²SCAN are under 1.5 eV, the largest entries were 1.2, 1.2, 1.35 and 3.2 times those measured with infrared light (ZnO's by Zu et al., arXiv:2304.14532), and a smaller entry was far rougher."}, "notes": ["The response has local fields but no excitons, and keeps r²SCAN's own gap, which is about 1.2 eV on its k-mesh, though a mesh can miss the band edges.", "d is half of χ⁽²⁾, in Voigt's notation with x, y and z along a, b and c. Symmetry, and Kleinman's at low frequency, gives the entries that aren't listed, and all change sign in the inverted crystal.", "A powder's d is Kurtz and Perry's root mean square over orientations, which ignores phase matching. The largest d is a size, without its sign.", "Copper's filled 3d levels lie too high in r²SCAN, which often makes the gap far too narrow, so the electrons' response may be several times too large.", "The remaining notes are on the crystal's structure and ground state.", "r²SCAN puts Cu's and Ag's filled d levels too high, so such a compound's gap is typically 0.6 to 1.1 eV too narrow, and can close."], "structure": {"cell": {"a": 7.535, "b": 7.652, "c": 10.792}, "sites": [["Cu", "8b", 0.25, 0.25, 0], ["Zn", "4a", 0, 0, 0.2303], ["Si", "4a", 0, 0, 0.7315], ["Se", "8c", 0, 0.2376, 0.8604], ["S", "8d", 0.232, 0, 0.6124]], "relaxed_in": "r²SCAN", "starting_structure": "a calculated one from the Open Quantum Materials Database"}, "values": {"powder_d_pm_per_V": 12.3, "largest_d_with_pump_and_harmonic_polarised_alike_pm_per_V": 21.3, "light_polarised_for_that_d": "at θ = 48° from z and φ = 90° from x", "d_pm_per_V": {"d32": 15.8, "d33": 12.6, "d31": -4.8}, "refractive_indices_for_light_polarised": {"along a": 2.663, "along b": 2.744, "along c": 2.788}, "miller_ratio_pm_per_V": 0.045}, "ground_state": {"method": "r²SCAN", "program": "dft", "energy_above_hull_meV_per_atom": 14, "magnetic_order": "none"}, "notes_on_the_results": {"notes": ["Miller's ratio is the powder's d over the cube of the mean linear susceptibility. The run bounds its own numerical error at 0.08 pm/V in an entry of d."]}, "run_times": {"this_property": ["r²SCAN DFPT Raman tensors and χ⁽²⁾ with their ground state (8 atoms, 5×5×5 k-mesh, 9×9×9 k-mesh for the density and further k-points of its own for the field's response): 7.2 min on 16 vCPUs (AMD EPYC)."]}}